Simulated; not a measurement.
{"formula": "TaFe2", "space_group": "P6_3/mmc", "property": "relaxed structure and ground state", "method": {"name": "rVV10", "program": "VASP 6.6.1", "in_general": "The crystal is relaxed with density functional theory in VASP, a plane-wave PAW code, using rVV10, a nonlocal van der Waals functional, with spin. DFT starts from a learned potential's guess (PET-MAD or PET-OMat) where that lies near the starting structure, and from the starting structure too where the guess goes far. A few collinear magnetic orders are tried wherever a moment survives, and the relaxation keeps the starting symmetry unless such an order lowers it. All this is at 0 K, for perfectly ordered crystals, without zero-point energy, spin–orbit coupling or a Hubbard U. VASP gives the energies, forces and stresses, and our own optimiser moves the atoms and the cell, with the stress corrected for the finite cutoff.", "caveats": ["This functional's exchange is a GGA's, which makes a magnetic insulator's gap far too narrow, or closes it. In our test rev-vdW-DF2 gave NiCl₂ 1.0 eV, where HSE06 gave 4.2."]}, "notes": ["This functional's exchange is a GGA's, which makes a magnetic insulator's gap far too narrow, or closes it. In our test rev-vdW-DF2 gave NiCl₂ 1.0 eV, where HSE06 gave 4.2."], "values": {"volume_Å3_per_atom": 13.05, "density_g_per_cm3": 12.42, "formation_energy_eV_per_atom": -0.231, "band_gap_eV": 0.0, "magnetic_order": "ferrimagnetic", "net_spin_moment_μB_per_formula_unit": 0.45, "largest_atomic_spin_moment_μB": 1.26}, "structure": {"cell": {"a": 4.784, "c": 7.898}, "sites": [["Ta", "4f", "1/3", "2/3", 0.0664], ["Fe", "2a", 0, 0, 0], ["Fe", "6h", 0.8293, 0.6586, 0.25]], "relaxed_in": "rVV10", "starting_structure": "a calculated one from the Materials Project", "before_relaxation": {"space_group": "P6_3/mmc", "cell": {"a": 4.865, "c": 7.906}, "sites": [["Ta", "4f", "1/3", "2/3", 0.0577], ["Fe", "2a", 0, 0, 0], ["Fe", "6h", 0.8307, 0.6614, 0.25]]}}, "notes_on_the_results": {"notes": ["Relaxed TaFe₂: space group P6_3/mmc, 12 atoms in the primitive cell, 13.05 Å³ per atom, 12.42 g/cm³", "Neighbours: Ta has 12 Fe (6 at 2.80, 3 at 2.81 and 3 at 2.84 Å) and 4 Ta (1 at 2.90 and 3 at 2.95 Å). Fe1 has 6 Fe at 2.43 Å and 6 Ta at 2.81 Å [icosahedron]. Fe2 has 6 Fe (2 at 2.33, 2 at 2.43 and 2 at 2.45 Å) and 6 Ta (4 at 2.80 and 2 at 2.84 Å) [icosahedron].", "Formation energy: −0.231 eV per atom, from bcc Ta (space group Im-3m) and ferromagnetic bcc Fe (space group Im-3m).", "Magnetism: undecided, since the lowest states are too close to rank with confidence. One has opposed spins and no net moment, and the results here are for another, which is ferrimagnetic, with a net moment of 0.45 μB per formula unit (μ₀M = 0.135 T). Spins are parallel out to 2.33 Å, and opposed in all of the Fe1–Fe2 pairs at 2.43 Å and in none of the Fe2–Fe2 pairs at 2.45 Å. The moments within atomic spheres, whose radii are about 0.4 of each atom's shortest bond and so grow with it, are Ta −0.07, Fe1 −1.26, Fe2 0.80 μB.", "This is the lowest state found from 31 collinear starts (one more did not converge). On the structure relaxed from parallel spins, rougher runs with fewer k-points give the states these energies in meV per Fe, by the share of pairs that are opposed: this order (none of Fe2–Fe2 at 2.33 Å, all of Fe1–Fe2 at 2.43 Å, none of Fe1–Fe1 at 3.95 Å and none of Fe2–Fe2 at 4.19 Å), 0; none of Fe2–Fe2 at 2.33 Å, half of Fe1–Fe2 at 2.43 Å, all of Fe1–Fe1 at 3.95 Å and all of Fe2–Fe2 at 4.19 Å, +2.9; none of Fe2–Fe2 at 2.33 Å, half of Fe1–Fe2 at 2.43 Å, none of Fe1–Fe1 at 3.95 Å and all of Fe2–Fe2 at 4.19 Å, +2.9. With each relaxed and with the full k-points, this state lies 6.1 meV per Fe below parallel spins. The list leaves out further states, from +2.9 up.", "Band gap (rVV10): none, so it is a metal. The density of states at the Fermi level, averaged over about 0.1 eV, is 1.01 per eV per atom. Its spin polarisation is 11%, in favour of the majority spin."]}, "run_times": {"this_calculation": ["VASP, rVV10 single point, 40 runs (12 atoms): from 2.0 min (196 k-points, light settings) to 29 min (405 k-points, spin-polarised) on 16 vCPUs, summing to 7.9 h.", "VASP, rVV10 single point, 3 runs (24 atoms, 96 k-points, spin-polarised, light settings): 21 min to 3.1 h each on 32 vCPUs, summing to 3.8 h.", "The learned potential PET-OMat, finite-difference Hessian to precondition DFT's relaxation, 12 runs (12 atoms): 7 to 12 s each on 4 vCPUs (AMD EPYC), summing to 2.2 min.", "VASP, rVV10 relaxation, 10 runs (12 atoms, spin-polarised): from 14 min (144 k-points, 4 steps) to 2.5 h (196 k-points, 26 steps) on 16 vCPUs, summing to 9.5 h.", "VASP, rVV10 single point, with its SCF unconverged, 2 runs (24 atoms, 96 k-points, spin-polarised, light settings): 3.1 to 3.3 h each on 32 vCPUs (AMD EPYC).", "VASP, check of an input that wasn't run, unfinished: 2 s on 32 vCPUs (AMD EPYC).", "VASP, check of an input that wasn't run, unfinished, 2 runs: 3 s each on 16 vCPUs (AMD EPYC).", "VASP, rVV10 relaxation, with its SCF unconverged, 2 runs (12 atoms, 196 k-points, spin-polarised): 2.5 to 3.4 h each on 16 vCPUs.", "VASP, rVV10 relaxation, unfinished, 2 runs (12 atoms, 196 k-points, spin-polarised): 6.0 h each on 16 vCPUs (AMD EPYC).", "VASP, rVV10 single point with band energies (12 atoms, 405 k-points, bands at 88 k-points, spin-polarised): 17 min on 16 vCPUs (AMD EPYC).", "Together these used 896 vCPU-hours."]}}